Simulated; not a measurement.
{"what": "Modifying a surface, as before an etch: added I, on bare Nb(110)", "coverage": "6 I atoms in the cell, which is 6.5 per nm², or 1/2 for each (1×1) cell of the unreconstructed face", "series": "The coverage changes, through 1, 3, 4, 6, 9 and 12 in the cell.", "method": "Plane-wave PAW DFT in our DFT code, with a smooth cutoff centred on 570 eV, a shifted 3×4 mesh, a dipole correction, and Gaussian smearing of 0.2 eV, extrapolated to zero. Slabs and gases were relaxed in r²SCAN+rVV10. RPBE and rev-vdW-DF2 are single points on the r²SCAN+rVV10 structures and lattice, and of those only rev-vdW-DF2 has dispersion. The cell keeps the untreated lattice, so a modified layer can be strained. Energies have no zero-point, thermal or spin–orbit terms, and none is a barrier. Each slab's energy had a search for lower electronic states, spin-polarised ones included. Each gas is the lowest of a few shapes, in each functional's own lowest spin, which needn't be the measured ground state.", "starting_surface": "Nb₆₀, over 92.1 Å². The slab was cut from the bulk crystal, with 5 atomic layers. The lowest 2 are held at the bulk's places.", "search": "Basin hopping with short anneals, on the learned potentials PET-MAD-XS and PET-MAD-S (1.6), which have no spin, tried 11,976 structures, with the added atoms on the surface, in its bonds and beneath it. The lowest structures at a lower coverage (repeated at other sites) and with other added elements were also tried here, first on a learned potential. The surface's own atoms could move, but none was added or lost. A structure didn't count if a molecule had come off, if two like added atoms had bonded, if one lay among the held atoms, or if it stood over 6 Å above the starting top. DFT calculated 13 of them and relaxed 2, with PET-MAD-S choosing the optimiser's steps. DFT ranked them without spin, apart from the few that had a search for lower states. The lowest in this cell needn't be the real surface's form, nor one that it can reach.", "known_errors": "This kind's check against measurements passed for structures, and missed for energies and levels. In r²SCAN+rVV10, 25 bond lengths of adatoms on metals, Si and Ge were off by a mean 1.3% (0.03 Å), and the commonest site was right in all 30 layers, though for I on Ni(100) the lowest structure was a rebuilt one, and not the measured overlayer. It overbound H, O, Cl and I on metals by a mean 12% of the bond to the free atom (0.41 eV in 14 cases, against a mark of 8%), and by 28% in the four with a halogen. On those 14, rev-vdW-DF2 erred by 12% and RPBE by 5%. They take the lowest calculated coverage, which can be below the measured one. In r²SCAN+rVV10, eight changes of a work function, ionisation energy or electron affinity were off by a mean 38% (0.51 eV, against a mark of 25%), and 11 of 12 measured signs were right. The largest error was 87% (2.6 eV), for O on diamond, where the search found a rebuilt layer that the real surface needn't have. Against nine measured enthalpies of reactions among main-group gases, the bare electronic energies were off by a mean 2% (0.16 eV) in r²SCAN+rVV10, 8% in RPBE, 5% in rev-vdW-DF2 and 2% in HSE06. Against four of tungsten's fluorides, which also lack spin–orbit coupling, r²SCAN+rVV10 overbound by a mean 7% (0.9 eV). Removal energies haven't been checked against measurements, and aren't etch rates. They can jump by several eV between coverages, with how well the hole heals. Of about 1,600 whose remaining atoms another calculation also reached, a fifth were over 10% lower with the rest in its lowest known form. RPBE's removal energies can be far below the others'. In one test each on Si, TiN and HfO₂, relaxing the slabs in RPBE at its own volume raised them by 1, 5 and 19% (up to 0.65 eV), which closed under a fifth of that difference. A second search, twice as hard and from another seed, ended over 0.05 eV a cell above or below the first in 3 of 78 plain overlayers, and in 33 of 76 rebuilt layers. Those 33 differed by a median 3% of the mean reaction energy (0.04 eV), and four by over 10%. On the same structures and one k-point, VASP differed from our DFT code by a mean 0.7% in both 173 reaction energies (0.01 eV) and 100 removal energies (0.03 eV).", "lowest_structure_in_r²SCAN+rVV10": "The added atoms lie on the surface, and break none of its back bonds.", "reaction_energies_eV (negative is downhill)": [{"reaction": "1/2 I₂(g) → I(surface)", "mean_from_the_starting_surface": {"r²SCAN+rVV10": -2.94, "RPBE": -2.07, "rev-vdW-DF2": -2.66}, "methods_on_its_sign": "they agree", "mean_from_4_to_6_in_the_cell": {"r²SCAN+rVV10": -2.41, "RPBE": -1.52, "rev-vdW-DF2": -2.22}}, {"reaction": "I(g) → I(surface)", "mean_from_the_starting_surface": {"r²SCAN+rVV10": -3.98, "RPBE": -3.07, "rev-vdW-DF2": -3.77}, "methods_on_its_sign": "they agree"}, {"reaction": "HI(g) → I(surface) + 1/2 H₂(g)", "mean_from_the_starting_surface": {"r²SCAN+rVV10": -2.89, "RPBE": -2.03, "rev-vdW-DF2": -2.65}, "methods_on_its_sign": "they agree"}], "taking_off_an_atom": {"about": "The energy to take one atom of the surface into the gas, alone or with ligands from within 5 Å. PET-MAD-S ranked up to 12 unlike atoms that have enough within that reach, mostly with only their own and the nearest others, and DFT relaxed what the easiest of those left behind. That had no further search, so each value is an upper bound on its reaction's energy in this cell. A lone atom was taken from a modified site. Bonds and moves are net changes, since a like atom can drop into the hole. Only these products were tried.", "from_this_surface": [{"leaves_as": "Nb(g)", "its_unpaired_electrons_in_r²SCAN+rVV10": 5, "energy_eV": {"r²SCAN+rVV10": 7.84, "RPBE": 7.38, "rev-vdW-DF2": 8.45}, "methods_on_the_sign": "they agree", "bonds_cut": {"Nb–Nb": 7, "Nb–I": 1}, "net_bonds_gained_by_the_rest": {"Nb–I": 3}, "atoms_tried": 4, "largest_move_of_the_rest_Å": 1.61}, {"leaves_as": "NbI₃(g)", "its_unpaired_electrons_in_r²SCAN+rVV10": 2, "energy_eV": {"r²SCAN+rVV10": 8.49, "RPBE": 5.74, "rev-vdW-DF2": 8.37}, "methods_on_the_sign": "they agree", "bonds_cut": {"Nb–Nb": 7, "Nb–I": 8}, "its_ligands": "It had 1 of its 3 ligands, and took 2 from other atoms.", "atoms_tried": 4, "largest_move_of_the_rest_Å": 1.52, "with_the_rest_in_its_lowest_known_form": {"about": "Another calculation reached a lower structure of the remaining atoms, by taking Nb off the surface with added I (3 in the cell). Getting there from this one may take several hops, which weren't calculated.", "energy_eV": {"r²SCAN+rVV10": 8.29, "RPBE": 5.45, "rev-vdW-DF2": 8.13}}}], "from_the_starting_surface": [{"leaves_as": "Nb(g)", "its_unpaired_electrons_in_r²SCAN+rVV10": 5, "energy_eV": {"r²SCAN+rVV10": 8.08, "RPBE": 7.62, "rev-vdW-DF2": 8.63}, "methods_on_the_sign": "they agree", "bonds_cut": {"Nb–Nb": 6}, "atoms_tried": 2, "largest_move_of_the_rest_Å": 0.13}]}, "the_modified_layer": {"about": "All in r²SCAN+rVV10, as means over each group. For the surface's own atoms, two numbers are the values before and after the modification. Bonds are judged by distance. A back bond joins two of the starting surface's atoms, other than H and terminal groups, and counts as broken once it's 25% longer or another atom has gone into it. ICOHP (more negative for a stronger covalent bond, and not a bond energy) and the bond order ICOBI come from our DFT code's own, still provisional projection, and compare only between bonds of the same elements. Bader's charges are left out where their basins are in doubt. Löwdin's depend on the projection, and show only trends.", "added_atoms": [{"atoms": "6 I, bonded to 3 Nb", "height_over_those_Å": 2.28, "Bader_charge_e": -0.55, "Löwdin_charge_e": -0.07, "I–Nb": {"length_Å": 2.895, "range_Å": [2.82, 2.95], "ICOHP_eV": -1.97, "ICOBI": 0.36}}], "lowest_and_highest_added_atom_over_the_starting_top_Å": [2.34, 2.4], "mean_distance_to_the_nearest_like_added_atom_Å": {"I": 3.67}, "the_surface's_atoms": [{"atoms": "6 Nb, bonded to 1 I of the added atoms", "rise_Å": -0.04, "Bader_charge_e": [-0.1, 0.17], "change_of_Löwdin_charge_e": 0.12, "back_bonds_an_atom": {"before": 6.0, "kept": 6.0, "new": {"Nb": 0.3}}, "kept_back_bonds": {"to": "Nb", "length_Å": [2.827, 2.828], "ICOHP_eV": [-2.13, -2.09], "ICOBI": [0.602, 0.572]}}, {"atoms": "6 Nb, bonded to 2 I of the added atoms", "rise_Å": 0.18, "Bader_charge_e": [-0.1, 0.23], "change_of_Löwdin_charge_e": 0.06, "back_bonds_an_atom": {"before": 6.0, "kept": 6.0}, "kept_back_bonds": {"to": "Nb", "length_Å": [2.827, 2.886], "ICOHP_eV": [-2.13, -1.9], "ICOBI": [0.602, 0.524]}}], "broken_back_bonds_in_the_cell": 0}, "levels_eV": {"work_function_before_and_after": {"r²SCAN+rVV10": [4.69, 3.86], "RPBE": [4.38, 3.65], "rev-vdW-DF2": [4.72, 3.96]}, "its_change": {"r²SCAN+rVV10": -0.83, "RPBE": -0.73, "rev-vdW-DF2": -0.75}}, "other_structures": {"others_that_r²SCAN+rVV10_relaxed_to_within_0.01_to_0.2_eV_a_cell": 0, "some_with_other_sites_or_bonds (which needn't be the next lowest)": [{"r²SCAN+rVV10_energy_above_this_one_eV_a_cell": 2.61, "added_atoms": "3 I bonded to 2 Nb; 2 I bonded to 3 Nb; 1 I bonded to 4 Nb. Broken bonds of the surface's own: 5. New ones: 2."}]}, "structure": {"about": "Relaxed in r²SCAN+rVV10, in Cartesian Å, and without its 36 deepest atoms.", "cell": [[10.925, 0.0, 0.0], [-3.973, 8.427, 0.0], [0.0, 0.0, 29.0]], "added": ["I 6.23 6.50 13.62", "I 8.22 2.28 13.62", "I 4.92 0.74 13.62", "I 2.94 4.95 13.62", "I 0.99 1.77 13.56", "I -1.00 5.98 13.56"], "others": ["Nb 6.90 0.82 11.43", "Nb 4.91 5.03 11.43", "Nb -2.93 6.25 11.38", "Nb -0.95 2.03 11.38", "Nb 2.01 3.43 11.38", "Nb 0.03 7.64 11.38", "Nb 5.40 7.83 11.21", "Nb 7.38 3.61 11.21", "Nb 4.43 2.22 11.21", "Nb 2.45 6.44 11.21", "Nb 1.58 0.51 11.11", "Nb -0.40 4.72 11.11", "Nb 5.92 2.89 9.00", "Nb 3.94 7.10 9.00", "Nb 8.41 1.45 8.99", "Nb 6.42 5.67 8.99", "Nb 5.44 0.05 8.98", "Nb 3.46 4.27 8.98", "Nb 6.96 8.38 8.95", "Nb 8.95 4.17 8.95", "Nb 3.01 1.37 8.95", "Nb 1.02 5.58 8.95", "Nb 0.55 2.70 8.94", "Nb -1.44 6.91 8.94"]}, "run_times": ["r²SCAN+rVV10 relaxation of the starting surface in our DFT code, with other functionals' single points (60 atoms): 4,044 s on 16 vCPUs (Intel Xeon).", "r²SCAN+rVV10 relaxations of a gas in our DFT code, with other functionals' single points, 6 runs (1 to 4 atoms): 29 to 1,818 s each on 8 vCPUs (AMD EPYC, Intel Xeon).", "relaxations with the treatment undone, on the learned potential PET-MAD-S (1.6): 13 s on 32 vCPUs (AMD EPYC 9755).", "r²SCAN+rVV10 relaxations of the surfaces that products leave behind, in our DFT code, with other functionals' single points, 2 runs (59 to 65 atoms): 915 to 2,179 s each on 32 vCPUs (AMD EPYC).", "basin hopping on the learned potentials PET-MAD-XS and PET-MAD-S (1.6), 2 runs (66 atoms): 546 to 595 s each on 16 vCPUs (AMD EPYC, Intel Xeon).", "r²SCAN+rVV10 relaxations of a coverage's candidates in our DFT code, with other functionals' single points (66 atoms): 2,753 s on 32 vCPUs (Intel Xeon).", "relaxations with a learned potential, and not DFT, 2 runs (66 atoms): 1 to 2 s each on one shared H100."]}